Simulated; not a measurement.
{"formula": "Fr3MgH5", "space_group": "I4/mcm", "property": "spin–orbit splittings at the band edges", "method": {"name": "r²SCAN with spin–orbit coupling", "program": "dft", "known_error": "In our tests on 11 semiconductors with no atom heavier than tellurium, r²SCAN's split-off energies were typically 5% under the measured ones (in Carrier and Wei, arXiv:cond-mat/0403409), while its gaps are usually too narrow, and its spin splittings have had only one test against measurement (Sakano et al., arXiv:1205.3005)."}, "notes": ["The bands, and so the gap, were made self-consistent with spin–orbit coupling, with no atom moved.", "The crystal has an inversion, which with time reversal keeps every level twofold, so no band's spins are split.", "Coordinates of k are in the reciprocal axes of the conventional cell.", "The remaining notes are on the crystal's structure and ground state.", "Nearly all the compounds of Fr from which the hull is built are copies of like elements' compounds, so a missing competing phase is likelier than usual.", "The gap in r²SCAN+rVV10 is typically 20 to 30% too narrow, by our tests."], "structure": {"cell": {"a": 8.373, "c": 12.809}, "sites": [["Fr", "4a", 0, 0, 0.25], ["Fr", "8h", 0.1796, 0.6796, 0], ["Mg", "4b", 0, 0.5, 0.25], ["H", "4c", 0, 0, 0], ["H", "16l", 0.1259, 0.6259, 0.3357]], "relaxed_in": "r²SCAN+rVV10", "starting_structure": "a guess, made by putting other elements into another crystal's structure, with its cell estimated from like compounds, by learned potentials and a fit to DFT's volumes"}, "values": {"r²SCAN_gap_without_the_coupling_eV": 2.67, "r²SCAN_gap_with_the_coupling_eV": 2.64, "valence_top_at": "Γ", "conduction_bottom_at": "near k = (0.27, 0, 0)", "valence_spin_splitting_meV": 0, "valence_spin_splitting_coefficient_α_eV_Å": 0, "conduction_spin_splitting_meV": 0, "conduction_spin_splitting_coefficient_α_eV_Å": 0}, "ground_state": {"method": "r²SCAN+rVV10", "program": "dft", "energy_above_hull_meV_per_atom": 0, "magnetic_order": "none"}, "notes_on_the_results": {"notes": ["Without the coupling, neither edge is a threefold level that lies clear of the other bands, so no split-off energy is given."]}, "run_times": {"this_property": ["r²SCAN single point, 2 runs (18 atoms): 13 s (3×3×3 k-mesh) and 27 s (5×5×5 k-mesh) on 4 vCPUs (Intel Xeon).", "r²SCAN single point with band energies (18 atoms, 3×3×3 k-mesh, bands at 37 k-points): 8 s on 16 vCPUs (Intel Xeon).", "r²SCAN single point with band energies (18 atoms, 3×3×3 k-mesh, bands at 3 k-points): 15 s on 4 vCPUs (Intel Xeon).", "r²SCAN+SOC single point with band energies (18 atoms, 3×3×3 k-mesh, with a search for the band edges over many further k-points): 3.5 min on 16 vCPUs (Intel Xeon).", "Together these used 61 vCPU-minutes."]}}